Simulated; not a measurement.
{"material": "amorphous Zn₅₀Ge₃₀W₂₀ oxide", "nominal_atomic_percent": {"Ge": 11.11, "O": 62.96, "W": 7.41, "Zn": 18.52}, "how_its_cells_were_made": "The learned potential PET-MAD-S 1.6 cooled 6 melts of about 99 atoms (starting temperature 3000 to 3500 K) at 67 to 76 K/ps, with its pressure corrected to DFT's, to 45% of their starting temperature, and then to 300 K in a few ps. VASP, in r²SCAN+rVV10 without spin, then relaxed each glass's atoms and volume at 0 K. Springs kept the hot anions from pairing. So fast a quench leaves more disorder than a real glass has, and the composition may really crystallise or unmix.", "cell": "Number 5 of 6. One cell's values scatter about the glass's.", "atoms_in_the_cell": {"Ge": 11, "O": 65, "W": 8, "Zn": 19}, "structure": {"method": "A learned potential's quench, last relaxed in r²SCAN+rVV10 by our DFT code.", "cubic_cell_side_angstrom": 11.072, "positions_angstrom": {"Ge": [[9.99, 6.27, 10.23], [4.86, 1.65, 0.86], [7.87, 8.14, 0.49], [1.88, 6.68, 3.36], [7.06, 6.26, 9.28], [9.6, 8.67, 6.58], [8.87, 9.67, 3.65], [3.73, 3.25, 5.2], [9.76, 3.2, 10.74], [4.77, 4.54, 10.71], [1.86, 2.88, 0.71]], "O": [[4.39, 0.19, 8.07], [1.93, 3.88, 2.14], [3.37, 10.37, 10.41], [8.16, 10.44, 9.6], [5.86, 0.92, 10.71], [3.54, 10.57, 4.91], [8.23, 4.18, 2.54], [6.94, 7.8, 10.1], [8.73, 2.11, 0.47], [4.42, 8.91, 2.01], [2.59, 9.22, 7.81], [6.43, 5.82, 7.73], [9.63, 8.26, 3.08], [2.53, 3.92, 7.83], [0.45, 5.77, 3.76], [2.78, 4.24, 10.78], [7.54, 9.74, 1.06], [5.48, 9.4, 6.37], [1.93, 7.25, 1.72], [7.25, 2.9, 4.63], [4.39, 5.78, 1.0], [7.14, 9.69, 3.87], [8.09, 7.83, 6.43], [1.36, 10.01, 1.51], [5.23, 7.5, 4.22], [3.73, 1.93, 6.38], [5.02, 8.47, 8.73], [9.51, 4.92, 0.26], [3.11, 1.61, 0.68], [3.16, 6.9, 6.97], [1.93, 3.22, 5.27], [5.19, 3.38, 1.04], [8.6, 5.71, 4.75], [0.67, 0.19, 3.77], [10.02, 1.12, 8.84], [8.69, 3.95, 6.51], [10.08, 9.28, 8.14], [4.94, 3.35, 9.35], [9.41, 11.04, 2.7], [1.32, 0.61, 6.66], [3.21, 5.61, 3.8], [5.56, 0.8, 2.25], [0.59, 6.05, 9.86], [4.29, 5.87, 9.32], [6.02, 0.81, 5.49], [9.41, 1.33, 6.27], [10.88, 7.58, 6.11], [8.84, 6.21, 8.87], [9.56, 7.75, 0.03], [4.64, 4.54, 5.95], [9.58, 9.95, 5.34], [10.2, 3.09, 4.17], [6.61, 5.06, 10.52], [9.35, 3.55, 9.08], [4.37, 2.93, 3.65], [0.09, 2.95, 7.3], [2.14, 8.08, 4.41], [10.22, 10.72, 0.24], [0.49, 3.15, 10.58], [0.59, 1.72, 1.52], [7.34, 1.92, 8.02], [0.88, 10.39, 9.46], [2.26, 1.53, 8.8], [2.69, 7.79, 10.23], [7.21, 6.99, 1.67]], "W": [[3.64, 7.5, 8.7], [4.71, 10.97, 6.21], [8.62, 3.93, 4.23], [0.16, 0.08, 2.06], [2.55, 10.75, 8.94], [1.74, 2.36, 7.1], [9.92, 10.58, 9.53], [8.96, 2.48, 7.55]], "Zn": [[10.88, 0.45, 5.44], [4.21, 6.34, 5.35], [6.02, 9.98, 2.25], [10.1, 6.91, 4.3], [5.97, 1.79, 3.8], [7.72, 0.48, 0.19], [2.27, 6.1, 0.27], [8.1, 5.85, 6.72], [1.67, 8.11, 6.31], [0.85, 3.84, 3.73], [2.85, 8.95, 0.83], [5.29, 7.1, 2.19], [1.39, 4.4, 9.24], [5.62, 1.59, 8.92], [3.78, 8.97, 3.86], [7.63, 5.17, 1.09], [6.64, 8.35, 5.23], [3.88, 4.39, 2.4], [4.66, 4.45, 7.83]]}}, "density": {"method": "The volume that VASP's r²SCAN+rVV10 gave after the learned potential's quench.", "known_error": "It was 4% from the measured density (root mean square) in 45 oxide glasses and dense films.", "g_per_cm3": 5.57}, "thermal_conductivity": {"method": "Calculated by the harmonic theory of Allen and Feldman, in r²SCAN+rVV10 without spin, by our plane-wave PAW DFT code. That relaxed the cell's atoms again at its volume, to 0.003 eV/Å, and found its force constants by perturbation theory, at 500 eV and Γ. They were interpolated to 4×4×4 wavevectors, with the long-ranged forces of the Born charges. A mode's diffusivity sums its couplings to the others by the heat flux, and we gave that sum's delta function a Gaussian's standard deviation of 0.99 meV, which is four spacings of the lower half of the modes. The modes have Bose–Einstein statistics, and the structure is frozen at every temperature. Anharmonicity, the long free paths of sound waves, any electrons' heat and a film's interfaces are left out.", "known_error": "It usually reads low, and it failed its check on films. For about 55 bulk oxide glasses at room temperature, it gave a median 0.8 of the measured value, and 0.65 to 1.1 for eight in ten. About a quarter of those were measured as diffusivities, which we multiplied by our own heat capacities. For 19 oxide and nitride films the median was 0.8 too, but that range was 0.5 to 1.6, and it predicted the changes between one laboratory's films no better than assuming none. In–Zn and In–Ga–Zn oxides read 0.45 to 0.75, and no oxide of Hf or Zr could be checked. Other temperatures are nearly unchecked, and the cold values can be much lower still, as Si₃N₄'s was at 100 K.", "at_300_k_w_per_m_k": 0.579, "along_x_y_and_z_at_300_k_w_per_m_k": [0.539, 0.541, 0.657], "by_temperature_w_per_m_k": {"100 K": 0.352, "150 K": 0.447, "200 K": 0.507, "250 K": 0.549, "300 K": 0.579, "400 K": 0.618, "500 K": 0.641, "600 K": 0.655}}, "dielectric_response": {"method": "Perturbation theory in r²SCAN+rVV10 by our DFT code, on a shifted 2×2×2 mesh, with the ions' part from the harmonic modes at Γ. One soft mode can dominate that part in a cell.", "known_error": "These weren't themselves checked against measurements. In 356 oxide cells both constants were a median 2% above those of a method in VASP, whose static constant erred by about 25% against measured oxides. That one was 1.6 to 1.8 times too high for five of nine films with much La or Zr, and only 0.4 to 0.6 of the four highest measured constants, those of Nb₂O₅, SrTa₂O₆, LaLuO₃ and a bismuth borate.", "electronic_dielectric_constant": 3.62, "static_dielectric_constant": 10.9, "mean_born_charges_e": {"Ge": 3.45, "O": -1.9, "W": 5.32, "Zn": 2.25}}, "run_times": ["r²SCAN+rVV10 relaxation, perturbation theory with a field and Allen–Feldman sums in our DFT code (103 atoms): 674 s on 16 vCPUs (AMD EPYC)."]}